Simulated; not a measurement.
{"formula": "Mg2Zn3Ge", "space_group": "R-3m", "property": "optical response and colour of a metal", "method": {"name": "r²SCAN", "program": "dft", "known_error": "In our tests on 21 metals, its reflectance near 633 nm missed the measured one by 4 percentage points in the median, but by 19 to 28 in copper, TiN and AuAl₂, and in an earlier test by 38 in VN."}, "notes": ["The spectrum is that of independent particles, without local fields or spin–orbit coupling. The free electrons' damping isn't calculated, but taken as 0.1 eV. The transitions between bands are smeared by 0.1 eV, and their lifetimes, which would smooth peaks and dips, are left out.", "A reflectance is a flat surface's at normal incidence, and the colour is that of its mirror reflection in daylight. They and ε are means over polarisations. The film is free-standing and has that mean ε, and the sunlight is AM1.5G. The sphere is far smaller than the wavelength, and a value for a range is a mean over photon energy. The dip is the lowest clear local minimum from 390 to 750 nm, and its place is only rough.", "The lowest plasmon is taken as the first energy at which ε₁ rises through zero with an ε₂ under 2, or under 5 if that zero is sharp. The strongest peak of energy loss can lie far higher. Over 8 eV ε₁ often grazes zero, so the plasmon can be many eV wide, and another zero could have counted. Its energy hasn't been tested against measurement."], "values": {"unscreened_plasma_energy_of_free_electrons_eV": 7.36, "least_unscreened_plasma_energy_over_polarisations_eV": 6.53, "polarisation_of_plasmon_and_onset": "along c", "lowest_plasmon_eV": 13.09, "interband_onset_eV": null, "reflectance_percent": {"450 nm": 71, "550 nm": 75, "633 nm": 76, "650 nm": 76}, "permittivity_at_633_nm": {"ε1": -23, "ε2": 26}, "dip_in_reflectance": {"wavelength_nm": 460, "reflectance_percent": 71}, "interband_ε2": {"0.5 eV": 44, "0.75 eV": 65, "1 eV": 80, "1.25 eV": 47, "1.5 eV": 35, "2 eV": 25, "3 eV": 15, "5 eV": 2.8}, "plasmonic_quality_−ε1/ε2_at_633_nm": 0.87, "colour_CIELAB": {"L*": 89, "a*": 0, "b*": 3, "C*": 3}, "sunlight_absorbed_by_an_opaque_piece_percent": 23, "daylight_through_a_10_nm_film_percent": 15, "width_of_hyperbolic_range_eV": 0.0, "absorption_of_a_small_sphere_in_water_um2_per_um3": {"400 to 700 nm": 8.8, "700 to 1350 nm": 2.5}, "mean_interband_ε2_from_800_to_2500_nm": 58}, "structure": {"cell": {"a": 5.033, "c": 14.06}, "sites": [["Mg", "6c", 0, 0, 0.3859], ["Zn", "9d", 0.5, 0, 0.5], ["Ge", "3a", 0, 0, 0]], "relaxed_in": "r²SCAN", "starting_structure": "a calculated one from the Alexandria database"}, "ground_state": {"method": "r²SCAN", "program": "dft", "energy_above_hull_meV_per_atom": 128, "magnetic_order": "none"}, "notes_on_the_results": {"notes": ["The free electrons' plasma energy is 7.36 eV (6.5 across c and 8.8 along c). The plasmon is given for light polarised along c, where the crystal conducts best. With the transitions between bands, the lowest plasmon lies at 13.09 eV, where that polarisation's ε₁ rises through zero and ε₂, with the free electrons' part, is 0.31.", "Up to 8 eV, the mean ε₂ of the transitions between bands has a local peak of 86 at 0.9 eV. For light polarised along c, the ε₂ of the transitions between bands is already over 1 at 0.3 eV, the lowest energy that is looked at, so no onset is given. A clear window, in which it stays under 1 just above the plasmon, is looked for only where the plasmon lies under 5 eV.", "At 633 nm, by axis, ε is −15 + 30i across c and −38 + 19i along c. Depending on the polarisation, it reflects 70% across c and 87% along c, a contrast of 17 points.", "The absorption of a small sphere of it in water has no strong, clear peak between 0.5 and 5 eV, but rises to 74 μm² per μm³ by 5 eV. The sphere's plasmon needs ε₁ near −3.5 and a small ε₂."]}, "run_times": {"this_property": ["r²SCAN single point with independent-particle optics (6 atoms, 675 k-points, 67 bands, k·p interpolation between the k-points): 43 s on 4 vCPUs (AMD EPYC)."]}}